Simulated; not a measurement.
{"formula": "CdF2", "space_group": "Fm-3m", "property": "a first look at the phonon spectrum and its stability", "method": {"name": "harmonic phonons in a learned potential, starting from the crystal as relaxed in r²SCAN", "program": "the learned potential PET-OMAD", "settings": {"potential": "PET-OMAD"}, "run_in": "PET-OMAD", "by_quantity": ["standard entropy: PET-OMAD, harmonic, on a structure that the potential relaxed and DFT didn't, at 298 K", "heat capacity: PET-OMAD, harmonic, at constant volume, on a structure that the potential relaxed and DFT didn't, at 298 K", "highest phonon at Γ without LO–TO splitting: PET-OMAD, harmonic, on a structure that the potential relaxed and DFT didn't"], "in_general": "The potential, and not DFT, relaxes the crystal. Force constants come from moving each atom in a supercell. A potential has no electric fields or spins, so the LO–TO splitting is missing. In PET-MAD, 14 of 217 non-magnetic crystals known at room temperature have imaginary modes, and nine in ten of the stable ones' entropies lie within 8% of measured ones (CRC Handbook; Robie and Hemingway, 1995). The potential gives the forces, and no DFT is run. Our own scripts relax the crystal, and find the force constants and frequencies at the calculated wavevectors. phonopy interpolates, and the scripts sum over its modes."}, "notes": ["Dispersion: every mode's frequency in cm⁻¹ along three lines from Γ, in the reciprocal axes of the conventional cell, up to the wave that doubles the primitive cell. A point with * is interpolated."], "structure": {"cell": {"a": 5.388}, "sites": [["Cd", "4a", 0, 0, 0], ["F", "8c", 0.25, 0.25, 0.25]], "relaxed_in": "r²SCAN", "starting_structure": "a measured one from the Crystallography Open Database"}, "values": {"has_no_imaginary_phonon_by_a_learned_potential": true, "lowest_optical_phonon_at_Γ_(negative_if_imaginary)_by_a_learned_potential_in_cm⁻¹": 218, "highest_phonon_at_Γ_without_the_LO_shift_by_a_learned_potential_in_cm⁻¹": 301, "lowest_phonon_among_the_waves_that_double_the_cell_(negative_if_imaginary)_by_a_learned_potential_in_cm⁻¹": 75, "most_imaginary_phonon_(negative_or_0_if_there_is_none)_by_a_learned_potential_in_cm⁻¹": 0, "top_of_the_phonon_spectrum_by_a_learned_potential_in_cm⁻¹": 390, "mean_phonon_frequency_by_a_learned_potential_in_cm⁻¹": 214, "ratio_of_the_lowest_phonon_gap's_upper_edge_to_its_lower_(1_if_there_is_no_gap)_by_a_learned_potential": 1, "zero-point_energy_by_a_learned_potential_in_meV_per_atom": 39.8, "vibrational_entropy_at_298_K_by_a_learned_potential_in_J/(K·mol_of_atoms)": 28.8, "harmonic_heat_capacity_at_298_K_by_a_learned_potential_in_J/(K·mol_of_atoms)": 22.5}, "notes_on_the_results": {"notes": ["Harmonic phonons in the learned potential PET-OMAD, which learned PBEsol, from moving each atom in a supercell at least 15 Å across. The potential itself relaxed the crystal, to 13.04 Å³ per atom, and every value here is for that structure, which DFT didn't relax. The potential has no electric fields, so a polar insulator's LO–TO splitting is missing, and the top of its spectrum may be too low.", "Stability: no mode is imaginary at the wavevectors that were calculated, and the interpolation finds none between them, though it can miss a weak instability to a uniform strain.", "At Γ the optical modes are at 218 (×3) and 301 (×3) cm⁻¹. The whole spectrum's top is 390 cm⁻¹.", "On the zone's boundary, where a wave doubles the cell, the lowest mode at each point is 75 cm⁻¹ at X and 83 cm⁻¹ at L. The softest has 100% of its kinetic energy on F, and moves the atoms mostly along the wavevector. F moves furthest.", "The spectrum has no gap wider than 6 cm⁻¹.", "The mean frequency is 214 cm⁻¹. By element it is 127 for Cd and 257 for F. At 298 K the root-mean-square displacement along one axis is 0.089 Å for Cd and 0.113 Å for F.", "The zero-point energy is 39.8 meV per atom, and the vibrational free energy, with it, is −4 meV per atom at 298 K, −122 at 600 K and −338 at 1000 K. At 298 K the entropy is 28.8 and the heat capacity at constant volume 22.5 J/(K·mol of atoms), which is 90% of 3R. These leave out anharmonicity, thermal expansion and any part of the electrons or spins.", "Along (ζ, 0, 0), ζ = 0: 0 (×3), 218 (×3), 301 (×3); ζ = 1/4*: 26 (×2), 77, 214 (×2), 281, 298, 310 (×2); ζ = 1/2: 54 (×2), 140, 186 (×2), 224, 326 (×2), 376; ζ = 3/4*: 83 (×2), 140, 149 (×2), 179, 340 (×2), 390; ζ = 1: 75, 103 (×2), 133 (×2), 189, 345 (×2), 390.", "Along (ζ, ζ, 0), ζ = 0: as above; ζ = 1/4*: 42, 54, 97, 209, 238, 282, 297, 301, 338; ζ = 1/2: 85, 90, 150, 164, 235, 264, 288, 316, 367; ζ = 3/4*: 90, 101, 131, 166, 177, 194, 330, 334, 381; ζ = 1: 75, 103 (×2), 133 (×2), 189, 345 (×2), 390.", "Along (ζ, ζ, ζ), ζ = 0: as above; ζ = 1/8*: 32 (×2), 61, 222 (×2), 270, 299 (×2), 309; ζ = 1/4: 60 (×2), 115, 230 (×2), 292, 293 (×2), 353; ζ = 3/8*: 78 (×2), 155, 240 (×2), 285 (×2), 288, 353; ζ = 1/2: 83 (×2), 173, 248 (×2), 278 (×2), 284, 336."]}, "run_times": {"this_calculation": ["The learned potential PET-OMAD, relaxation, and finite-displacement phonons in a supercell (192 atoms, 18 displacements): 21 s on 4 vCPUs (AMD EPYC).", "phonopy, phonon spectrum and thermal properties from given force constants (3 atoms): 2 s on 4 vCPUs (Intel Xeon).", "phonopy, phonon dispersion from given force constants (3 atoms): 1 s on 4 vCPUs (Intel Xeon).", "Together these used 96 vCPU-seconds."]}}